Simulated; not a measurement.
{"what": "The least recoil energy that knocks H off a surface, as in sputtering and in the ion step of plasma atomic layer etching", "surface": "Si(100)-(2×1), with one H on each dimer atom, then modified (added HF: 6 in the cell, or 5.1 per nm²)", "kick": "It's given to the H atom, along the outward normal.", "series": "Other records change the material, its ending, the modifier, its coverage, the kicked atoms or the angle.", "method": "Born–Oppenheimer molecular dynamics in plane-wave PAW DFT, with r²SCAN in VASP, a cutoff of 400 eV and no dipole correction. It has a shifted 2×2 mesh, Gaussian smearing of 0.08 eV, whose free energy it follows, and the PAW files F, H and Si.", "search": "The kicked atoms are given one common velocity, and the rest start still, at 0 K. Velocity Verlet moves them on VASP's forces, with no thermostat and a time step that keeps each move under about 0.1 Å. As bonds stretch, the electrons are solved again from spin-polarised starts, and a lower state is taken. A trial near the threshold then goes back to about where that state became the lower. The energy that it still gains is added to the outward motion of the kicked atoms and their ligands. A trial ends once the leading atom has turned back, or has come clear, with whatever it carries, by 2.5 Å more than the covalent radii's sum and at least 4 Å, or by 0.8 Å less once it's over the whole slab and pulled by under 0.2 eV/Å. One that does neither in 1.6 ps or 700 steps, or that nears the slab's next image, counts as not leaving. One that is clear counts as leaving if it has energy to spare. That is its kinetic energy along the normal, less the binding that remains and the numerical drift of the total energy, of which a hot molecule, or one with atoms that weren't kicked, is charged only its rise's share. The binding comes from the slab and the fragment calculated apart, each neutral and as it stands. Kicks are tried until one that takes it off and one that doesn't lie within 6%. That assumes that a stronger kick never does less, which can fail where the atom runs into others or can take them with it. Where that seemed likely, a weaker kick was tried too.", "limits": "This is one site and one direction, and counts only the first flight. What leaves is taken to be neutral, and the electrons stay in their lowest state that was found. Their total spin is free to change, which a real flight may be too quick for, and would then cost more. There are no vibrations, which would spread the threshold, and no spin–orbit coupling, which would lower it for a heavy open-shell atom. It isn't the ion energy at which sputtering begins, since an ion passes on only part of its energy, and that has to be turned outwards.", "check_against_measurements": "Three thresholds in r²SCAN were checked against electron-beam damage. A threshold's largest part is the energy to free an atom, which was checked by 24 elements' cohesive energies, without zero-point or spin–orbit terms. In r²SCAN those are a mean of 0.36 eV (6%) off, and the differences between elements 0.51 eV (25%), of which 94% have the right sign. The three thresholds meet the marks that were set beforehand, but those differences miss theirs, of 20%, so a comparison between elemental solids is rough. Its bonds to other elements weren't checked.", "slab": "F₆H₃₀Si₅₆, over 118 Å². The slab was cut from the bulk crystal, with 7 atomic layers and an H-capped back. The lowest 2 layers and their H are held. Of the surface before its modification: This is the flat monohydride, whereas a wafer that was last cleaned in HF is rougher and richer in H. The modified layer is the lowest, in r²SCAN+rVV10 in our DFT code, of those that learned potentials proposed after 10,684 trial structures. A plasma leaves a layer that is less ordered, and often thicker. Its lattice is r²SCAN+rVV10's, from our DFT code. Its free atoms were relaxed in r²SCAN in VASP, to a largest force of 0.04 eV/Å.", "threshold_in_r²SCAN": {"eV": 4.23, "between_eV": [4.118, 4.345], "found": "as the middle of those two kicks, to within 2.7%", "the_H_leaves_just_above_it_as": "H", "ratio_to_the_frozen_removal_energy": 1.1}, "the_kicked_atoms": {"about": "In r²SCAN, before the kick. Bonds are judged by distance, up to 1.25 times the covalent radii's sum, but none is counted between a compound's cations, and only one for an H on a non-metal. Bader's charges scatter by about 0.1 e between like atoms, and divide a bond between the host's own atoms unreliably.", "kicked_mass_Da": 1.0, "depth_of_the_H_under_the_highest_atom_Å": 0.0, "bonds_to_the_rest_Å": {"H–Si": [1.48]}, "Bader_charges_e": {"the_kicked_H": -0.6, "mean_of_the_atoms_that_hold_it": {"Si": 2.02}}, "the_slab's_gap_on_these_k_points_eV": 1.88}, "frozen_removal_energy": {"about": "The energy to take the kicked atoms far away with every atom frozen, theirs and the slab's, as single points on the r²SCAN structure. The slab and the free atoms are each neutral, and each the lowest that a few starting spins led to. The other methods start from r²SCAN's electronic states, and only rVV10 has long-range dispersion. Nothing relaxes, so it's more than a desorption energy.", "eV": {"r²SCAN": 3.85, "r²SCAN+rVV10": 3.86, "PBEsol": 3.87, "RPBE": 3.71, "HSE06": 3.83}, "the_methods": "agree that it costs energy", "spread_eV": 0.16, "spread_%_of_r²SCAN's": 4.2, "moments_in_r²SCAN_μB": {"free H": 1, "the slab that is left": 1.0}}, "trials_in_r²SCAN": [{"kick_eV": 4.118, "outcome": "the H turned back", "after_fs": 101, "steps_calculated": 87, "highest_rise_Å": 2.54, "gained_by_changes_of_spin_state_eV": 0.01, "drift_of_the_total_energy_%_of_the_kick": -0.2}, {"kick_eV": 4.345, "outcome": "H leaves", "after_fs": 19, "steps_calculated": 34, "highest_rise_Å": 2.6, "kinetic_energy_along_the_normal_eV": 0.23, "binding_that_remains_eV": 0.08, "spare_eV": 0.15, "gained_by_changes_of_spin_state_eV": 0.02, "drift_of_the_total_energy_%_of_the_kick": 0.0}, {"kick_eV": 5.693, "outcome": "H leaves", "after_fs": 11, "steps_calculated": 30, "highest_rise_Å": 2.61, "kinetic_energy_along_the_normal_eV": 1.69, "binding_that_remains_eV": 0.08, "spare_eV": 1.61, "gained_by_changes_of_spin_state_eV": 0.04, "drift_of_the_total_energy_%_of_the_kick": 0.0}], "the_slowest_flight_that_left": {"about": "In r²SCAN, after the kick of 4.345 eV. The rise, the kinetic energy and the pull are along the normal, for the centre of mass of the kicked atoms with any ligands that hung on them, less any that have broken away. Their moment is that within the PAW spheres, which hold only part of it.", "columns": ["fs", "rise_Å", "kinetic_energy_eV", "the_cell's_potential_energy_eV", "pull_back_eV_per_Å", "moment_μB"], "rows": [[1.93, 0.54, 3.44, 0.89, 2.73, 0.0], [4.25, 1.06, 1.94, 2.27, 2.8, 0.0], [7.39, 1.55, 0.89, 3.19, 1.34, 0.28], [12.28, 2.07, 0.41, 3.62, 0.57, 0.34], [18.38, 2.54, 0.24, 3.81, 0.21, 0.37]], "hardest_pull_eV_per_Å": 2.93, "at_a_rise_of_Å": 0.8, "as_H_comes_clear": {"angle_from_the_normal_deg": 45, "kinetic_energy_of_its_sideways_motion_eV": 0.23, "kinetic_energy_of_the_slab_eV": 0.06, "largest_move_of_an_atom_of_the_slab_Å": 0.18}}, "least_energy_of_a_particle_that_could_give_the_kick": {"about": "By the kinematics of one elastic head-on collision, from the r²SCAN threshold. They hold only for one direct hit from behind the atom, as by an electron that has crossed a thin foil, and aren't thresholds for a plasma's ions.", "an_ion_eV": {"He": 6.58, "Ne": 23.3, "Ar": 44.1, "Kr": 90.1, "Xe": 140.0}, "an_electron_keV": 1.94}, "tests_of_the_method": {"The frozen removal energy in r²SCAN on a Γ-centred 3×3 mesh": {"eV": 3.85, "difference_eV": 0.0, "difference_%": 0.0}}, "structure": {"about": "In Å, with atoms counted from 0.", "cell": [[10.872, 0.0, 0.0], [0.0, 10.872, 0.0], [0.0, 0.0, 26.1]], "symbols": ["Si", "Si", "Si", "Si", "Si", "Si", "Si", "Si", "Si", "Si", "Si", "Si", "Si", "Si", "Si", "Si", "H", "H", "H", "H", "H", "H", "H", "H", "H", "H", "H", "H", "H", "H", "H", "H", "Si", "Si", "Si", "Si", "Si", "Si", "Si", "Si", "Si", "Si", "Si", "Si", "Si", "Si", "Si", "Si", "Si", "H", "H", "H", "H", "H", "Si", "Si", "Si", "Si", "Si", "Si", "Si", "Si", "Si", "Si", "Si", "Si", "Si", "Si", "Si", "Si", "Si", "Si", "Si", "Si", "Si", "Si", "H", "H", "H", "F", "H", "F", "F", "H", "H", "H", "Si", "F", "F", "F", "H", "H"], "positions": [[5.436, 5.436, 2.928], [8.154, 8.154, 2.928], [5.436, 0.0, 2.928], [8.154, 2.718, 2.928], [0.0, 5.436, 2.928], [2.718, 8.154, 2.928], [0.0, 0.0, 2.928], [2.718, 2.718, 2.928], [9.513, 6.795, 4.287], [1.359, 9.513, 4.287], [9.513, 1.359, 4.287], [1.359, 4.077, 4.287], [4.077, 6.795, 4.287], [6.795, 9.513, 4.287], [4.077, 1.359, 4.287], [6.795, 4.077, 4.287], [4.63, 4.63, 2.006], [6.242, 6.242, 2.006], [7.348, 7.348, 2.006], [8.959, 8.959, 2.006], [4.632, 10.068, 2.0], [6.239, 0.804, 2.0], [7.35, 1.914, 2.0], [8.957, 3.522, 2.0], [0.804, 6.239, 2.0], [10.068, 4.632, 2.0], [3.522, 8.957, 2.0], [1.914, 7.35, 2.0], [0.806, 0.806, 2.006], [10.066, 10.066, 2.006], [1.912, 1.912, 2.006], [3.524, 3.524, 2.006], [8.151, 5.438, 5.574], [0.0, 8.154, 5.699], [8.16, 0.0, 5.651], [10.869, 2.716, 5.637], [1.386, 6.773, 7.057], [4.038, 9.549, 6.946], [1.387, 1.328, 6.94], [4.051, 4.092, 7.066], [-0.039, 5.392, 8.348], [2.738, 8.204, 8.374], [2.677, 2.662, 8.372], [4.569, 7.293, 9.552], [6.274, 8.991, 9.564], [4.071, 1.332, 9.724], [6.809, 4.108, 9.735], [7.238, 6.379, 12.959], [5.347, 2.807, 11.032], [6.092, 2.059, 12.076], [6.762, 5.298, 13.858], [8.236, 7.214, 13.671], [6.09, 7.224, 12.559], [6.603, 9.291, 10.978], [13.587, 0.001, 5.579], [5.436, 2.715, 5.699], [13.594, -5.438, 5.656], [16.299, -2.714, 5.638], [6.822, 1.326, 7.052], [9.477, 4.108, 6.932], [6.82, -4.109, 6.928], [9.489, -1.332, 7.064], [5.406, -0.04, 8.361], [8.17, 2.771, 8.352], [5.475, -5.395, 8.356], [8.1, -2.749, 8.348], [9.477, -4.102, 9.68], [12.252, -1.315, 9.773], [13.251, 0.999, 13.131], [8.244, -5.491, 11.093], [0.043, 0.041, 8.377], [2.891, -0.126, 11.138], [10.008, 1.889, 9.549], [11.732, 3.58, 9.574], [9.329, 1.224, 11.662], [10.795, -2.696, 11.003], [12.46, 2.225, 12.874], [14.766, -1.162, 11.537], [9.84, -1.876, 11.792], [8.858, 2.358, 12.665], [9.289, -6.409, 11.625], [8.093, 0.227, 11.544], [10.454, 0.416, 12.45], [12.062, 3.915, 10.982], [14.583, 1.407, 13.651], [4.407, 3.743, 11.711], [1.118, 7.051, 12.646], [0.202, 6.232, 13.653], [1.968, 8.06, 13.533], [2.162, 6.012, 12.046], [4.236, 6.938, 10.954], [12.585, 0.138, 14.13]], "held_atoms": [0, 1, 2, 3, 4, 5, 6, 7, 8, 9, 10, 11, 12, 13, 14, 15, 16, 17, 18, 19, 20, 21, 22, 23, 24, 25, 26, 27, 28, 29, 30, 31], "kicked_atoms": [91], "direction_of_the_kick": [0, 0, 1], "moves_of_over_0.2_Å_by_the_end_of_the_trial_at_4.345_eV": {"H 91": [0.63, 0.88, 2.6]}}, "run_times": ["r²SCAN relaxation in VASP (92 atoms): 774 s on 32 vCPUs (Intel Xeon).", "single point in VASP (r²SCAN), 6 runs (91 to 92 atoms): 82 to 627 s each on 32 vCPUs (AMD EPYC, Intel Xeon).", "single points of a free atom or molecule in VASP, in several spin states (r²SCAN) (1 atoms): 19 s on 16 vCPUs (Intel Xeon).", "a leg of a r²SCAN trajectory in VASP, 4 runs (92 atoms): 1,493 to 4,562 s each on 32 vCPUs (AMD EPYC, Intel Xeon).", "single points in VASP (r²SCAN, r²SCAN+rVV10, PBEsol, RPBE), 2 runs (91 to 92 atoms): 126 to 219 s each on 32 vCPUs (AMD EPYC, Intel Xeon).", "single points of a free atom or molecule in VASP, in several spin states (r²SCAN, r²SCAN+rVV10, PBEsol, RPBE) (1 atoms): 44 s on 16 vCPUs (Intel Xeon).", "r²SCAN single point in VASP, with Bader's charges by critic2 (92 atoms): 120 s on 32 vCPUs (AMD EPYC).", "single points in VASP (r²SCAN, HSE06), 2 runs (91 to 92 atoms): 771 to 1,438 s each on 32 vCPUs (AMD EPYC, Intel Xeon).", "single points of a free atom or molecule in VASP, in several spin states (r²SCAN, HSE06) (1 atoms): 64 s on 16 vCPUs (AMD EPYC)."]}